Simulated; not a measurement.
{"formula": "CuSe3O9", "space_group": "Cc", "property": "band gap and magnetic moments under pressure", "method": {"name": "r²SCAN, from cells of slightly less and more volume with the shape and atoms relaxed, at 0 K", "program": "dft", "known_error": "In our tests of r²SCAN on nine mostly stiff crystals without moments, the gap's dE/d ln V was on average 1.0 eV from the measured one and its dE/dP 7 meV per GPa, though a soft crystal's error per GPa can be many times that, and those tests say nothing of a magnet's slopes."}, "notes": ["The remaining notes are on the crystal's structure and ground state.", "r²SCAN binds monovalent Cu in oxides too weakly against divalent Cu and the metal, by about 0.1 eV for each Cu atom in our test against measurement. So it makes Cu₂O unstable against CuO and Cu, though the real one is stable.", "r²SCAN can choose the wrong magnetic order, or give one to a crystal that really has none."], "caution": "Some of these results are doubtful; see the notes after them.", "values": {"gap_slope_with_pressure_meV_per_GPa": 8.2, "gap_slope_with_log_volume_eV": -0.12, "least_direct_gap_slope_with_log_volume_eV": -0.08, "log_moment_slope_with_log_volume": 0.02, "hydrostatic_bulk_modulus_GPa": 14.1}, "structure": {"cell": {"a": 12.58, "b": 7.968, "c": 9.811, "beta": 124.78}, "sites": [["Cu", "4a", 0, 0.1679, 0], ["Se", "4a", 0.14, 0.1428, 0.8156], ["Se", "4a", 0.2075, 0.4835, 0.2048], ["Se", "4a", 0.347, 0.2108, 0.6485], ["O", "4a", 0.0066, 0.1305, 0.8127], ["O", "4a", 0.1, 0.0597, 0.6426], ["O", "4a", 0.0963, 0.4172, 0.7093], ["O", "4a", 0.1575, 0.3094, 0.0973], ["O", "4a", 0.2622, 0.1072, 0.4767], ["O", "4a", 0.2429, 0.3997, 0.5843], ["O", "4a", 0.3387, 0.4644, 0.3913], ["O", "4a", 0.3717, 0.1466, 0.8186], ["O", "4a", 0.4822, 0.2781, 0.6775]], "relaxed_in": "r²SCAN", "starting_structure": "a calculated one from the Alexandria database"}, "ground_state": {"method": "r²SCAN", "program": "dft", "energy_above_hull_meV_per_atom": 76, "band_gap_eV": 1.49, "magnetic_order": "ferromagnetic"}, "notes_on_the_results": {"notes": ["With 2% less and more volume (steps of 0.02 in ln V), and the shape and atoms relaxed, in the same magnetic order, the pressure changes by +0.31 and −0.25 GPa, which is a bulk modulus of 14.1 GPa. Each 1% of volume changes a by 0.37%, b by 0.12% and c by 0.32%, and the angles too.", "The r²SCAN gap changes by +3 meV when squeezed and by −2 meV when stretched, so dE/d ln V is −0.12 eV and dE/dP is 8.2 meV per GPa.", "The least direct gap changes by +2 meV when squeezed and by −1 meV when stretched, so its dE/d ln V is −0.08 eV and its dE/dP is 5.6 meV per GPa.", "The integral of the spin density's size, which is 0.09 μB per atom, changes by −0.02% when squeezed and by +0.04% when stretched, so d ln m/d ln V is 0.02. The net moment doesn't change.", "A slope of under 1 eV in the volume is within the method's error, so even its sign is unsure.", "The remaining notes are on the crystal's structure and ground state.", "Without a U, the gap in r²SCAN of a compound with moments on an open d shell can be several times too narrow."]}, "run_times": {"this_property": ["r²SCAN relaxation in a fixed cell, 9 runs (26 atoms, 100 k-points, spin-polarised): from 95 s (5 steps) to 4.8 min (9 steps) on 16 vCPUs, summing to 27 min.", "r²SCAN single point with band energies, 3 runs (26 atoms, 100 k-points, bands at 38 k-points, spin-polarised): 65 to 86 s each on 16 vCPUs (Intel Xeon), summing to 3.9 min.", "Together these used 8.3 vCPU-hours."]}}